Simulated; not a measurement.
{"defect": "Hf in place of Si", "place": "0.8 Å into the amorphous SiO₂ from interface 2, the first interface of SiO₂ with Hf₀.₅Zr₀.₅O₂", "stack": "Hf₀.₅Zr₀.₅O₂/SiO₂ on Si(001)", "series": ["Hf on the Si site of amorphous SiO₂ in a stack of Hf₀.₅Zr₀.₅O₂/SiO₂ on Si(001), by its depth at interface 2, the first interface of SiO₂ with Hf₀.₅Zr₀.₅O₂"], "model": "The clean cell has 289 atoms and is 10.9 × 10.9 Å in the plane. It repeats 16 Å of Si, 6 Å of amorphous SiO₂, 10 Å of amorphous Hf₀.₅Zr₀.₅O₂ and 6 Å of amorphous SiO₂, with no vacuum. The cell is a periodic stack of 16 Å of Si(001), at its own r²SCAN lattice in the plane, and 10 Å of amorphous Hf₀.₅Zr₀.₅O₂, of about 7.5 g/cm³, with 6 Å of amorphous SiO₂ between them on each side. The channel's two faces have 24 Si–O and 4 Si–H bonds, and 2 Si–Si between their own atoms. The film has just enough oxygen to close every shell. The learned potentials NEP89 and PET-MAD melted the film and cooled it over about 160 ps, with restraints that kept the faces' chosen bonds, the layers and a small dipole, and kept it from crystallising. It was chosen from several such quenches for a clean gap and a weak field in the channel, in r²SCAN, as HfO₂/SiO₂ on Si(001), whose elements were then changed. r²SCAN made and undid 12 defects in it, to let it settle, and relaxed its atoms and its period. A real interface has many local structures, and this is only one model.", "method": "Plane-wave PAW DFT in our DFT code, with waves that fade out about a cutoff of 510 eV and end at 561, the one k-point (¼, ¼, ¼) and 0.01 eV of Gaussian smearing. The meta-GGA r²SCAN and the screened hybrid HSE06 each relaxed all the atoms, at a fixed lattice. The learned potential PET-MAD, which knows no charge, relaxed 80 starts near this site and proposed 17 forms. Rough neutral single points, and then the relaxed states' orbitals, suggested which charges could be stable with the Fermi level between about -1.6 and 2.7 eV on HSE06's scale below. No charge past ±4 was tried, nor past ±2 in a cell that differs from the clean one only by an O atom or an added H. r²SCAN relaxed the likeliest forms, and some that were built by rule, with the charge 0 or −1. In each charge that it held, it also relaxed any new form among the lowest two that another learned potential found from those forms and 32 or more distortions. That search had two rounds, whose starts and forms are counted together, repeats included. The second had more and other distortions, and handed up to twice as many forms to r²SCAN. HSE06 relaxed the lowest of them and further starts, with the charge 0 or −1. Each charge's lowest state was then solved again, in every functional, with a free spin and a search for lower electronic states. A charge counts only if it stays at the defect. Its periodic images are removed by this study's own solution of Komsa and Pasquarello's model, with a Gaussian charge and a fitted dipole between layers of calculated permittivity, lined up at the far atoms. As a check, HSE06 relaxed each state again in a cell of twice the area, without that search. A layer's band edges are calculated apart, in the same functional on a k-mesh, and lined up by the potential at its inner atoms. They are the bulk material's, and lack a thin layer's confinement, though a monolayer's are those of the lone sheet. A crystal's have r²SCAN's shift from spin–orbit coupling, which nothing else has, and a glass's lie in the tails of its bands. No energy has vibrations or temperature.", "known_errors": "Against 10 measured levels of dangling bonds at Si and SiC under SiO₂, HSE06 was 0.58 eV off on average (28% of the gap). That failed our check, as it did no better between like cases than predicting no change. On Si its +1/0 levels were on average 0.31 eV too low (28%), and its 0/−1 levels 0.13 eV too high (12%). On SiC those of a C adatom over a second-layer C, which may not be the measured centre, were 2.01 eV too high (62%). Against 46 measured levels of main-group defects in bulk crystals, placed in the middle of such stacks' channels, HSE06 gave a value for 43, and was 0.13 eV off on average (7% of the gap). That missed our marks, but beat predicting no change between like cases. Against 24 measured levels of transition metals placed likewise, HSE06 was 0.18 eV off on average (13% of the gap). That passed our check. Against 9 measured levels in insulators, which are less surely assigned, HSE06 gave a value for 7, and was 0.54 eV off on average (8% of the insulator's calculated gap), mostly too low. That missed our marks, but beat predicting no change between like cases. Against 36 measured valence offsets at insulators, HSE06 was 0.73 eV off on average (36% of their size), mostly too low. That missed our marks, but beat predicting no change between like cases. HSE06's isotropic hyperfine couplings were a median of 22% from 9 measured ones. That missed our marks, but beat predicting no change between like cases. This stack's HSE06 barrier for holes from Si into amorphous SiO₂, as a mean over its interfaces, is 0.60 eV (13%) under the median of 4 laboratories' measurements. This stack's HSE06 barrier for electrons from the valence edge of Si into amorphous SiO₂, as a mean over its interfaces, is 0.63 eV (15%) under the median of 2 laboratories' measurements. A 4×4 k-mesh moved r²SCAN's formation energies of seven defects by up to 0.03 eV (about 1%) in a stack on Si that is 12 Å wide, and a Si vacancy's by 0.18 eV (about 5%) in one of 11 Å. The search for forms had one round unless the method says two, and it can miss a lower one, above all in a glass. After one round, a harder search put some charge over 0.1 eV lower in r²SCAN in 18 of 70 random defects, by 0.55 eV on average (19% of those formation energies) and up to 1.3. After two, a third round did so in 8 of 50 others, by 0.47 eV on average (23% of those formation energies) and up to 1.0. A state with fewer than two unpaired electrons had our DFT code's light search for lower electronic states, and its standard one lowered none of 180 such states. In 139 defects, VASP's r²SCAN levels on the same structures differed by 0.02 eV on average (0.8% of the first layer's HSE06 gap).", "notes": ["A cell of twice the area moves HSE06's energy of charge 0 by +0.45 eV, so the values aren't converged to better than that.", "None of the other charges that were tried gave HSE06 a deep level in that range. This cell can't show a shallow level.", "The defect may have further levels in its own layer's wider gap, since a charge whose orbital lies in the bands of Si can't be kept on it here."], "conventions": "Edges, levels and orbitals count from each functional's own valence edge of Si, where that layer comes nearest to the defect. A formation energy has the Fermi level there, and exchanges atoms with hcp Hf and Si. A solid element has its r²SCAN structure, a dense k-mesh, and no spin unless it's Cr, Mn, Fe, Co or Ni. A hybrid's energy for a metal is a doubtful zero, as the program often warned there of an unstable state, and its search lowered Co and Ni by 0.1 to 0.3 eV an atom. Atoms keep their numbers in the clean stack. The near atoms' places count from the defect's centre, with z across the layers. Each is at its periodic image nearest that, so a bond may cross the cell's edge. An IAO charge is an atom's charge in our DFT code's intrinsic atomic orbitals.", "the_site_in_the_clean_stack_in_HSE06": {"atoms": [{"atom": "Si269", "bonds_angstrom": ["O 1.559", "O 1.627", "O 1.649", "O 1.673"], "bond_angles_degrees": [95.9, 106.2, 109.7, 113.1, 114.3, 116.1], "iao_charge": 1.76}]}, "band_edges_eV": {"HSE06": {"Si": {"valence": 0.0, "conduction": 1.13}, "amorphous SiO₂": {"valence": -3.54, "conduction": 3.93}, "amorphous Hf₀.₅Zr₀.₅O₂": {"valence": -3.1, "conduction": 2.2}}, "HISS": {"Si": {"valence": 0.0, "conduction": 1.41}, "amorphous SiO₂": {"valence": -4.05, "conduction": 4.49}, "amorphous Hf₀.₅Zr₀.₅O₂": {"valence": -3.53, "conduction": 2.57}}, "TASK": {"Si": {"valence": 0.0, "conduction": 1.0}, "amorphous SiO₂": {"valence": -3.29, "conduction": 5.21}, "amorphous Hf₀.₅Zr₀.₅O₂": {"valence": -2.84, "conduction": 2.16}}, "r²SCAN": {"Si": {"valence": 0.0, "conduction": 0.76}, "amorphous SiO₂": {"valence": -2.94, "conduction": 3.42}, "amorphous Hf₀.₅Zr₀.₅O₂": {"valence": -2.63, "conduction": 1.59}}, "G₀W₀ from HSE06, in the bulk crystal, on HSE06's scale, with no like correction to the defect's levels": {"known_error": "G₀W₀'s edges aren't shown to be better than the hybrids'. It has no vertex terms or vibrations, its gap of Si is 1.41 eV, or 26% over the 1.12 measured at room temperature, and a start from r²SCAN made seven crystals' gaps 6 to 15% narrower.", "Si": {"valence": -0.55, "conduction": 0.86}}}, "lowest held charges as the Fermi level rises through the gap of Si": {"HSE06": ["0"], "HISS": ["0"], "TASK": ["0"], "r²SCAN": ["0"]}, "charge_states": [{"charge": "0", "formation_energy_eV": {"HSE06": -2.26, "HISS": -2.31, "r²SCAN": -2.44}, "in_HSE06": {"net_spin_moment_mu_B": 0, "atoms": [{"atom": "Hf290", "bonds_angstrom": {"O242": 1.954, "O163": 1.974, "O264": 2.017, "O249": 2.062, "O221": 2.166}, "iao_charge": 1.61}, {"atom": "O130", "bonds_angstrom": {"Hf255": 1.988, "Zr144": 2.036}, "bond_angles_degrees": [109.3], "iao_charge": -0.8, "iao_charge_in_the_clean_stack": -0.74}, {"atom": "Zr230", "bonds_angstrom": {"O265": 1.951, "O252": 2.016, "O277": 2.146, "O249": 2.157, "O139": 2.179, "O163": 2.329}, "iao_charge": 1.63, "iao_charge_in_the_clean_stack": 1.57}, {"atom": "O158", "bonds_angstrom": {"Zr260": 2.049, "Zr144": 2.055, "Zr245": 2.244, "Hf253": 2.74}, "bond_angles_degrees": [90.2, 95.9, 98.1, 120.0, 120.4, 129.9], "iao_charge": -0.78, "iao_charge_in_the_clean_stack": -0.83}, {"atom": "O173", "bonds_angstrom": {"Si135": 1.607, "Hf140": 2.004}, "bond_angles_degrees": [156.9], "iao_charge": -0.87, "iao_charge_in_the_clean_stack": -0.85}, {"atom": "Zr208", "bonds_angstrom": {"O128": 2.032, "O286": 2.141, "O125": 2.148, "O200": 2.166, "O273": 2.205, "O256": 2.208, "O277": 2.215}, "iao_charge": 1.58, "iao_charge_in_the_clean_stack": 1.59}, {"atom": "O200", "bonds_angstrom": {"Si135": 1.652, "Zr208": 2.166, "Hf176": 2.395}, "bond_angles_degrees": [97.7, 109.0, 147.5], "iao_charge": -0.89, "iao_charge_in_the_clean_stack": -0.85}, {"atom": "Hf255", "bonds_angstrom": {"O130": 1.988, "O277": 2.08, "O142": 2.082, "O238": 2.106, "O225": 2.126, "O196": 2.174}, "iao_charge": 1.54, "iao_charge_in_the_clean_stack": 1.52}], "new_bonds_angstrom": {"O158–Hf253": 2.74, "O163–Zr230": 2.33, "O163–Hf290": 1.97, "Hf182–O252": 2.26, "O221–Hf290": 2.17, "Hf239–O286": 2.23, "O242–Hf290": 1.95, "Zr245–O249": 2.4, "O249–Hf290": 2.06, "O264–Hf290": 2.02}, "broken_bonds_angstrom": {"O130–Zr230": 2.94, "O158–Zr230": 3.97, "O173–Zr208": 2.97, "O200–Hf255": 3.06}, "largest_move_of_a_host_atom_angstrom": {"within 5 Å": 1.3, "beyond": 0.64}, "included_correction_for_periodic_images_eV": -0.01, "near_atoms_angstrom": {"Hf290": [0.0, 0.0, 0.0], "O242": [-0.84, 0.62, -1.65], "O163": [-0.66, 1.35, 1.28], "O264": [1.82, 0.6, 0.62], "O249": [-1.12, -0.99, 1.42], "O221": [0.18, -2.01, -0.79], "Si175": [-0.35, 0.33, -3.16], "Zr216": [1.02, 2.07, 2.25], "Zr260": [-0.93, -2.98, 0.83], "O183": [0.94, -2.53, 1.89], "Zr230": [-2.63, 0.4, 2.07], "Si217": [0.19, -2.55, -2.36], "Si135": [3.34, 0.07, 1.0], "O205": [1.17, 0.91, -3.2], "O129": [-0.23, -1.29, -3.29], "O190": [-2.58, -2.51, -0.22], "O284": [0.99, 0.44, 3.5], "O139": [-3.67, -0.1, 0.23], "Zr245": [-0.08, -1.42, 3.54], "O252": [-3.17, 2.23, 1.43], "O265": [-1.72, 0.14, 3.78], "O200": [3.56, 0.2, 2.63], "O158": [-1.21, -3.23, 2.84], "O256": [2.92, 2.73, 2.11], "O173": [4.5, 0.93, 0.27], "Hf140": [-4.62, 1.83, 0.08], "O130": [-3.56, -2.28, 2.84], "O277": [-4.63, 0.32, 2.84], "Hf176": [2.62, -0.07, 4.81], "O225": [4.36, -2.44, 2.67], "Hf253": [0.04, 5.23, 2.73], "Zr208": [4.76, 1.95, 3.05], "Zr144": [-2.86, -3.88, 3.88], "O125": [-4.29, 2.76, 3.8], "O286": [5.41, 3.17, 1.41], "Hf255": [-5.06, -1.45, 3.84], "O128": [4.14, 1.4, 4.9], "O142": [-3.68, -1.03, 5.34], "O238": [4.27, -1.28, 5.25], "O273": [4.13, 3.85, 3.97], "O196": [-4.77, -3.37, 4.81]}}, "change of HSE06's formation energy in a cell of twice the area, eV": 0.45, "higher_forms_without_the_electronic_search": {"r²SCAN": [{"eV_higher": 0.48, "net_spin_moment_mu_B": 0, "new_bonds_angstrom": {"O130–Zr260": 2.07, "O158–Hf253": 2.69, "O163–Zr230": 2.07, "O163–Hf290": 2.2, "O164–Zr260": 2.68, "Hf182–O252": 2.27, "O183–Hf290": 2.45, "O195–Zr260": 2.7, "O221–Hf290": 1.97, "O242–Hf290": 2.01, "Zr245–O249": 2.52, "O249–Hf290": 2.07, "O264–Hf290": 2.1}, "broken_bonds_angstrom": {"O130–Zr230": 3.52, "O158–Zr230": 4.07, "O183–Zr260": 3.54, "O200–Hf255": 3.06, "O221–Zr260": 3.44}}, {"eV_higher": 1.2, "net_spin_moment_mu_B": 0, "new_bonds_angstrom": {"O163–Hf290": 1.84, "O242–Hf290": 1.94, "O249–Hf290": 2.05, "O252–Hf290": 2.09, "O262–Hf290": 2.5}}, {"eV_higher": 1.53, "net_spin_moment_mu_B": 0, "new_bonds_angstrom": {"O139–Hf290": 2.33, "O163–Hf290": 1.89, "Hf182–O252": 2.29, "O190–Hf290": 2.49, "O221–Hf290": 2.14, "O242–Hf290": 1.95, "Zr245–O249": 2.23, "O249–Hf290": 2.13}, "broken_bonds_angstrom": {"O132–Hf285": 3.26, "O158–Zr230": 3.73}}]}}], "to_add_to_HSE06's_formation_energies_eV": {"with Si from amorphous SiO₂ that is in equilibrium with the element O": -8.58}, "charges_tried_and_not_held": {"HSE06": {"−1": "an electron lay in the stack's own empty states, wholly or in part"}, "r²SCAN": {"−1": "an electron lay in the stack's own empty states, wholly or in part"}}, "agreement_of_the_functionals": {"formation_energies_of_one_sign": "1 of 1"}, "run_times": ["r²SCAN relaxation in our DFT code (289 atoms): 153 s on 16 vCPUs (AMD EPYC).", "search of the defect's forms with the learned potential PET-MAD, 2 runs (289 atoms): 707 to 782 s each on 16 vCPUs (AMD EPYC).", "r²SCAN single point with a search for lower states in our DFT code (289 atoms): 189 s on 32 vCPUs (AMD EPYC).", "r²SCAN rough single points on the proposed forms in our DFT code, 5 runs (289 atoms): 68 to 276 s each on 16 vCPUs (AMD EPYC 9755).", "r²SCAN relaxation in our DFT code, 12 runs (289 atoms): 15 to 34 s each on one H100.", "relaxations with a learned potential, and not DFT, 2 runs (289 atoms): 8 to 23 s each on one shared H100.", "r²SCAN single point with a search for lower states in our DFT code (289 atoms): 30 s on one H100.", "HSE06 relaxation in our DFT code (289 atoms): 484 s on 32 vCPUs (AMD EPYC).", "HSE06 single point with a search for lower states in our DFT code (289 atoms): 1,316 s on 32 vCPUs (AMD EPYC).", "HSE06 relaxation in our DFT code, 3 runs (289 to 578 atoms): 25 to 95 s each on one H100.", "HSE06 single point with a search for lower states in our DFT code (289 atoms): 74 s on one H100.", "HISS single point with a search for lower states in our DFT code (289 atoms): 87 s on one H100.", "HISS single point with a search for lower states in our DFT code (289 atoms): 1,552 s on 32 vCPUs (AMD EPYC).", "TASK single point with a search for lower states in our DFT code (289 atoms): 22 s on one H100.", "TASK single point with a search for lower states in our DFT code (289 atoms): 173 s on 32 vCPUs (AMD EPYC).", "HSE06 relaxation in our DFT code (578 atoms): 70 s on one H200."]}